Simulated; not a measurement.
{"formula": "Li2PdAl", "space_group": "F-43m", "property": "relaxed structure and formation energy", "method": {"name": "r²SCAN", "program": "dft", "known_error": "On alloys and other crystals with few anions or none in our tests, it missed measured formation enthalpies by 0.05 eV per atom and volumes by 1.5% on average. Its competing phases and elements may have used one too. Put on one zero, their energies agreed within 0.13 meV per atom in nine of ten, but about one magnetic run in fifty ended in another state."}, "notes": ["A learned potential took the relaxation's first steps, and DFT finished it. No distortion of lower symmetry was looked for, except any that an order of spins or orbitals brings, so the crystal may be unstable against one.", "The hull is built from a list of measured and predicted phases of these elements, in the same method. Most of those were relaxed by a learned potential and then loosely by DFT, which in a few left the potential's cell as it was.", "In our tests the cohesive energies of 22 transition metals missed by 0.4 eV per atom on average, and a compound carries its elements' errors in proportion.", "The states at the Fermi level are averaged over about 0.1 eV.", "A label such as Li1 counts that element's sites, in the structure's order.", "The formation energy is relative to bcc Li, fcc Pd (ferromagnetic in r²SCAN, unlike the real metal; the moments lower it by about 10 meV per atom) and fcc Al.", "Our list of phases has no other structure of this formula, so none was compared."], "structure": {"cell": {"a": 6.066}, "sites": [["Li", "4a", 0, 0, 0], ["Li", "4c", 0.25, 0.25, 0.25], ["Pd", "4b", 0.5, 0.5, 0.5], ["Al", "4d", 0.75, 0.75, 0.75]], "relaxed_in": "r²SCAN", "before_relaxation": {"source": "a measured one from the Crystallography Open Database", "space_group": "F-43m", "cell": {"a": 6.033}, "sites": [["Li", "4a", 0, 0, 0], ["Li", "4c", 0.25, 0.25, 0.25], ["Pd", "4b", 0.5, 0.5, 0.5], ["Al", "4d", 0.75, 0.75, 0.75]]}}, "values": {"formation_energy_eV_per_atom": -0.514, "energy_above_hull_meV_per_atom": 11, "cohesive_energy_eV_per_atom": 3.23, "band_gap_eV": 0.0, "states_at_fermi_level_per_eV_per_atom": 0.35, "unenhanced_sommerfeld_coefficient_mJ_per_K2_per_mol_of_atoms": 0.82, "density_g_per_cm3": 4.38, "volume_Å3_per_atom": 13.95, "magnetic_order": "none", "dimensions_of_bonding": 3, "is_polar": false, "nearest_neighbours_Å": {"Li–Al": 2.63, "Li–Li": 2.63, "Li–Pd": 2.63}, "neighbours": {"Li1": "4 Li at 2.63 Å, 4 Al at 2.63 Å and 6 Pd at 3.03 Å", "Li2": "4 Li at 2.63 Å, 4 Pd at 2.63 Å and 6 Al at 3.03 Å", "Pd": "10 Li (4 at 2.63 and 6 at 3.03 Å) and 4 Al at 2.63 Å", "Al": "10 Li (4 at 2.63 and 6 at 3.03 Å) and 4 Pd at 2.63 Å"}, "lowest_mixture_of_other_formulas": [{"formula": "Li3PdAl", "space_group": "P2_13", "share_of_atoms": 0.625, "formation_energy_eV_per_atom": -0.428, "structure_is_from": "our own calculations"}, {"formula": "LiPdAl", "space_group": "P-3m1", "share_of_atoms": 0.375, "formation_energy_eV_per_atom": -0.688, "structure_is_by_analogy": true}], "energy_above_that_mixture_meV_per_atom": 11}, "measured": ["Measured at an unlisted temperature: a = 6.033 Å (Czybulka et al., Journal of the Less-Common Metals 161, 303, 1990; COD 1523426). The relaxed volume is 1.6% larger.", "Measured: volume 13.72 Å³/atom (diffraction)."], "notes_on_the_results": {"notes": ["The relaxed crystal is itself among the listed phases, one from the Materials Project, and the Materials Project or the COD lists a sample in its space group.", "No lower state came from starting with parallel or opposed spins."]}, "run_times": {"relaxation_and_ground_state": ["r²SCAN single point, 6 runs: from 5 s (4 atoms, 8×8×8 k-mesh, light settings) to 11 s (8 atoms, 256 k-points, spin-polarised, light settings) on 4 vCPUs (AMD EPYC), summing to 46 s.", "r²SCAN relaxation, 2 runs (4 atoms): 7 s (9×9×9 k-mesh, 5 steps) and 13 s (16×16×16 k-mesh, 4 steps) on 4 vCPUs (AMD EPYC).", "r²SCAN single point with band energies (4 atoms, 9×9×9 k-mesh, bands at 132 k-points): 8 s on 4 vCPUs (AMD EPYC).", "Together these used 4.9 vCPU-minutes."]}}